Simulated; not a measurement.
{"formula": "PbInVCl6", "space_group": "P312", "property": "refractive index and optical absorption", "method": {"name": "r²SCAN+U+rVV10 by independent particles, moved to HSE06's gap, without excitons, local fields, phonons or spin–orbit coupling", "program": "dft", "known_error": "We have no test on magnets, and in our tests on 54 other crystals with direct gaps over 1.2 eV, it missed the refractive index measured below the gap by 3% on average."}, "notes": ["HSE06 can hold up moments and open a false gap in a compound that is really a metal, as many with one d electron or a mixed valence are.", "The onsets share the error of HSE06's gap. In our tests on 44 magnetic insulators of 3d metals, HSE06 missed the measured gap, mostly an edge of absorption, by 0.7 eV on average, and was usually too wide.", "Coordinates of k are in the reciprocal axes of the conventional cell.", "The remaining notes are on the crystal's structure and ground state.", "In our tests on five chlorides and bromides, the gap in r²SCAN with a U was up to 1.5 eV too narrow.", "r²SCAN+U+rVV10 can choose the wrong magnetic order, or give one to a crystal that really has none."], "caution": "Some of these results are doubtful; see the notes after them.", "structure": {"cell": {"a": 6.981, "c": 6.308}, "sites": [["Pb", "1a", 0, 0, 0], ["In", "1d", "1/3", "2/3", 0.5], ["V", "1e", "2/3", "1/3", 0], ["Cl", "6l", 0.3839, 0.0572, 0.7774]], "relaxed_in": "r²SCAN+U+rVV10 (U = 1 eV on V)", "starting_structure": "a calculated one from the Alexandria database"}, "values": {"refractive_index_at_long_wavelengths": 2.0, "electronic_permittivity": 4.0, "refractive_index_at_589_nm": 2.08, "refractive_index_at_589_nm_by_polarisation": {"across c": 2.08, "along c": 2.07}, "birefringence_at_long_wavelengths": 0.076, "birefringence_at_589_nm": 0.009, "abbe_number": null, "onset_of_direct_absorption_at_1_per_μm_eV": 1.85, "onset_above_band_gap_eV": 0.01, "onset_of_direct_absorption_at_10_per_μm_eV": 3.42, "direct_absorption_at_589_nm_per_μm": 1.9, "efficiency_of_an_ideal_solar_cell_0.5_μm_thick_by_direct_absorption_percent": 21.9}, "ground_state": {"method": "r²SCAN+U+rVV10", "program": "dft", "energy_above_hull_meV_per_atom": 138, "magnetic_order": "ferromagnetic", "kind_of_order_is_decided_in_this_method": false}, "notes_on_the_results": {"notes": ["Every transition is moved up by 1.06 eV, which makes the least direct gap 1.84 eV, as in HSE06. That is also its band gap.", "The transition across r²SCAN+U+rVV10's least direct gap, at a point near k = (0.66, −0.31, 0.02), is weak: its Kane energy 2|p|²/m is 0.02 eV, as a mean over polarisations (0.04 across c and 0.00 along c). The first transition at that point whose mean Kane energy is 1 eV or more lies 2.79 eV higher.", "Some polarisation reaches 1 per μm at 1.84 eV, and at 2.06 eV all of them do, a spread of 0.22 eV. By axis, it is first reached at 1.84 eV across c and 2.06 eV along c.", "Up to 9 eV, the mean ε₂, smoothed by 0.1 eV, has peaks of 0.43 at 2.0 eV, 1.9 at 3.5 eV, 3.1 at 4.6 eV and 5.9 at 6.9 eV.", "Light of 589 nm lies above the direct gap, so the index there is the real part of a complex one, which we haven't tested and which can change fast with the wavelength. The mean index doesn't rise from 656 nm to 486, where it is 2.17 and 2.08, so it has no Abbe number.", "Sunlight (AM1.5G) offers 18.5 mA/cm² above the band gap of 1.84 eV, of which a film 500 nm thick on a mirror, with no reflection at its front, absorbs 15.5. With only the radiative loss of a perfect absorber with that gap, a film's efficiency would be 21.9%. That is as uncertain as the absorption near the edge.", "The shift exceeds the gap that it corrects, so the strength of the absorption near the edge is uncertain. Where that absorption is strong, the index is uncertain too, even at long wavelengths. In a magnet one shift for all transitions is crude, and those within an ion's own shell, which colour many such crystals, are missing. If p, d or f levels of Pb form a band edge, spin–orbit coupling mixes them, which can brighten a weak or forbidden transition, though not one that parity forbids, and can shrink the spread between polarisations.", "The remaining notes are on the crystal's structure and ground state.", "The magnetic order is undecided, since the lowest states are too close to rank with confidence.", "The gap depends on the order: in r²SCAN+U+rVV10 and on the same k-points, another state, with opposed spins and no net moment, has a gap that is 0.19 eV wider."]}, "run_times": {"this_property": ["HSE06 single point with band energies (9 atoms, 36 k-points, bands at 4 k-points, spin-polarised): 38 s on 16 vCPUs (Intel Xeon).", "r²SCAN+U+rVV10 single point with independent-particle optics (9 atoms, 150 k-points, 95 bands, k·p interpolation between the k-points, spin-polarised): 2.0 min on 4 vCPUs (Intel Xeon).", "r²SCAN+U+rVV10 single point with independent-particle optics (9 atoms, 150 k-points, 1 k-point for the optics, 20 empty bands, spin-polarised): 1.7 min on 4 vCPUs (Intel Xeon).", "Together these used 25 vCPU-minutes."]}}